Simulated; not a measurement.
{"formula": "Cr", "space_group": "Im-3m", "property": "relaxed structure and ground state", "method": {"name": "LAK", "program": "VASP 6.6.1", "in_general": "The crystal is relaxed with density functional theory in VASP, a plane-wave PAW code, using LAK, a meta-GGA functional, with spin. DFT starts from a learned potential's guess (PET-MAD or PET-OMat) where that lies near the starting structure, and from the starting structure too where the guess goes far. A few collinear magnetic orders are tried wherever a moment survives, and the relaxation keeps the starting symmetry unless such an order lowers it. All this is at 0 K, for perfectly ordered crystals, without zero-point energy, spin–orbit coupling, a Hubbard U or long-range dispersion forces. VASP gives the energies, forces and stresses, and our own optimiser moves the atoms and the cell, with the stress corrected for the finite cutoff."}, "structure": {"cell": {"a": 3.021}, "sites": [["Cr", "2a", 0, 0, 0]], "relaxed_in": "LAK", "starting_structure": "a measured one from the Crystallography Open Database", "before_relaxation": {"space_group": "Im-3m", "cell": {"a": 2.884}, "sites": [["Cr", "2a", 0, 0, 0]]}}, "values": {"volume_Å3_per_atom": 13.78, "density_g_per_cm3": 6.26, "formation_energy_eV_per_atom": 0.0, "band_gap_eV": 0.26, "least_direct_gap_eV": 0.26, "magnetic_order": "antiferromagnetic", "net_spin_moment_μB_per_formula_unit": 0.0, "largest_atomic_spin_moment_μB": 2.75}, "measured": ["Measured at an unlisted temperature: a = 2.884 Å (National Bureau of Standards (U.S.), Circular 539, 5, 1955; COD 5000220). The relaxed volume is 14.9% larger."], "notes_on_the_results": {"notes": ["Relaxed Cr: space group Im-3m, 1 atom in the primitive cell, 13.78 Å³ per atom, 6.26 g/cm³", "Neighbours: Cr has 14 Cr (8 at 2.62 and 6 at 3.02 Å).", "Formation energy: 0.000 eV per atom, from antiferromagnetic bcc Cr (space group Im-3m).", "Magnetism: antiferromagnetic, with no net moment. Spins are opposed in all of the Cr–Cr pairs at 2.62 Å and in none at 3.02 Å. The spins form alternating (100) layers, 1.5 Å apart. The moments within atomic spheres, whose radii are about 0.4 of each atom's shortest bond and so grow with it, are Cr ±2.75 μB.", "This is the lowest state found from 14 collinear starts. On one structure close to the final one, rougher runs with fewer k-points give the states these energies in meV per Cr, by the share of Cr–Cr pairs that are opposed: this order (all at 2.62 Å), −720; half at 2.62 Å, −101; no moments, 0. With each relaxed and with the full k-points, this state lies 516 meV per Cr below the state without moments. In the list, the states at −101 and 0 are metals.", "Band gap (LAK): 0.26 eV, direct. That is in the zone of the magnetic cell, which is twice as large as the crystal's primitive cell and folds its bands."]}, "run_times": {"this_calculation": ["VASP, LAK single point, 20 runs: from 16 s (1 atom, 15×15×15 k-mesh, light settings) to 4.5 min (4 atoms, 1,024 k-points, spin-polarised, light settings) on 4 vCPUs (Intel Xeon), summing to 25 min.", "The learned potential PET-OMat, finite-difference Hessian to precondition DFT's relaxation, 7 runs: from 8 s to 11 s (both of those: 1 atom) on 4 vCPUs (AMD EPYC), summing to 69 s.", "VASP, LAK relaxation, 7 runs: from 43 s (1 atom, 16×16×16 k-mesh, 3 steps) to 3.1 min (1 atom, 15×15×15 k-mesh, spin-polarised, 6 steps) on 4 vCPUs (Intel Xeon), summing to 14 min.", "VASP, LAK single point with band energies (2 atoms, 686 k-points, bands at 159 k-points, spin-polarised): 99 s on 4 vCPUs (Intel Xeon).", "Together these used 2.7 vCPU-hours."]}}